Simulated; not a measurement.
{"formula": "YbSnF6", "space_group": "R-3", "property": "Bader charges", "method": {"name": "r²SCAN, with Bader's analysis of the density", "program": "our DFT code", "known_error": "In our tests on over 100 crystals, our DFT code's and VASP's mean charges of an element differed by 0.01 e in the median, and by about 0.3 e at most, in perchlorates, where our DFT code's match a calculation with all the electrons."}, "notes": ["A Bader charge is not an oxidation state: in a salt it's usually smaller, and in an alloy it also counts how the atoms share the space.", "Our own script averages the atoms' charges, and gives any maximum of the density on a bond between two like atoms of a non-metal or metalloid to those atoms.", "Electrons between the atoms, as in an electride, count as an atom's unless the density has a maximum there.", "The values leave out spin–orbit coupling.", "The remaining notes are on the crystal's structure and ground state.", "r²SCAN binds trivalent Yb too weakly, by about 0.6 eV for each Yb atom beyond its usual error, and divalent YbCl₂ by 0.4, in our tests against measurement.", "r²SCAN can give a metal moments that are too large, or that the real one lacks, and can choose the wrong order."], "caution": "The crystal's structure or ground state is in some doubt; see the notes after the results.", "structure": {"cell": {"a": 5.862, "c": 14.728}, "sites": [["Yb", "3a", 0, 0, 0], ["Sn", "3b", 0, 0, 0.5], ["F", "18f", 0.0195, 0.4398, 0.2459]], "relaxed_in": "r²SCAN", "starting_structure": "a guess, made by putting other elements into another crystal's structure, and relaxing or resizing it with learned potentials"}, "values": {"mean_charges_e": {"Yb": 1.96, "Sn": 2.71, "F": -0.78}, "mean_basin_volumes_Å3": {"Yb": 14.5, "Sn": 10.3, "F": 17.8}}, "ground_state": {"method": "r²SCAN", "program": "our DFT code", "energy_above_hull_meV_per_atom": 113, "magnetic_order": "antiferromagnetic", "kind_of_order_is_decided_in_this_method": false}, "notes_on_the_results": {"notes": ["The basins leave out 10% of the cell, where the density is under 0.001 electrons per bohr³.", "The remaining notes are on the crystal's structure and ground state.", "The magnetic order is undecided, since the lowest states are too close to rank with confidence.", "r²SCAN puts ytterbium's filled 4f states too high, which often closes a gap. In that functional the crystal's electrons nearly fill whole bands, so the real one may well be a semiconductor.", "Spin–orbit coupling takes the ground state's density of states at the Fermi level from 0.47 to 0.58 per eV per atom.", "Spin–orbit coupling takes the ground state's largest spin moment from 0.28 to 0.17 μB.", "Its moment on Yb probably comes from its 4f states lying too high, since divalent Yb has none."]}, "run_times": {"this_property": ["Our DFT code, r²SCAN single point with Bader charges (16 atoms, 392 k-points, spin-polarised): 6.3 min on 16 vCPUs (Intel Xeon)."]}}